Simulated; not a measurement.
{"formula": "RbGaCl3", "space_group": "P2_1/c", "property": "band gap", "method": {"name": "HSE06, without phonons or spin–orbit coupling, but for the values that name the coupling", "program": "dft"}, "notes": ["HSE06's band edges were sought on its k-mesh, at points where the ground state's bands lie at or near their edges, and where its own levels pointed to a narrower gap. So a place that symmetry doesn't fix is usually taken from those bands, and is only rough.", "Coordinates of k are in the reciprocal axes of the conventional cell."], "caution": "The crystal's structure or ground state is in some doubt; see the notes after the results.", "values": {"band_gap_eV": 5.3, "gap_type": "indirect", "valence_top_at": "Γ", "conduction_bottom_at": "zone-boundary point k = (0, 0.5, 0.5)", "least_direct_gap_eV": 5.33, "least_direct_gap_at": "near k = (0.06, 0.29, 0.24)", "band_gap_with_spin_orbit_eV": 5.3}, "structure": {"cell": {"a": 7.102, "b": 8.535, "c": 12.013, "beta": 122.09}, "sites": [["Rb", "4e", 0.1917, 0.1328, 0.2458], ["Ga", "4e", 0.1344, 0.5976, 0.0633], ["Cl", "4e", 0.0361, 0.185, 0.9256], ["Cl", "4e", 0.319, 0.6831, 0.9719], ["Cl", "4e", 0.3763, 0.5226, 0.2689]], "relaxed_in": "r²SCAN+rVV10", "starting_structure": "a calculated one from the Open Quantum Materials Database"}, "ground_state": {"method": "r²SCAN+rVV10", "program": "dft", "energy_above_hull_meV_per_atom": 12, "band_gap_eV": 4.56, "magnetic_order": "none"}, "notes_on_the_results": {"notes": ["Spin–orbit coupling doesn't change the gap in r²SCAN on this structure, and so is taken not to change HSE06's.", "The remaining notes are on the crystal's structure and ground state.", "The crystal lies 12 meV per atom above another structure of this formula, one built by analogy with a form of RbBeCl₃, in space group P-1."], "on_the_method": {"known_error": "In our tests on ten ionic halides to which it gave 4 to 6 eV, HSE06 was 1.1 to 2.6 eV narrower than the measured band gap."}}, "run_times": {"this_property": ["HSE06 single point with band energies (20 atoms, 12 k-points, bands at 7 k-points): 33 s on 16 vCPUs (AMD EPYC).", "r²SCAN single point (20 atoms, 16 k-points): 31 s on 4 vCPUs (Intel Xeon).", "r²SCAN single point (20 atoms, 72 k-points): 12 s on 16 vCPUs (Intel Xeon).", "r²SCAN single point with band energies, 2 runs (20 atoms, 16 k-points): 12 s (bands at 37 k-points) and 14 s (bands at 51 k-points) on 16 vCPUs (AMD EPYC).", "r²SCAN+SOC single point with band energies (20 atoms, 16 k-points, with a search for the band edges over many further k-points): 25 s on 16 vCPUs (AMD EPYC).", "Together these used 28 vCPU-minutes.", "Of these, the runs added for a study of the band edges with spin–orbit coupling (methods run: r²SCAN, r²SCAN+SOC) used 19 vCPU-minutes.", "A calculation may also rest on runs that weren't added for it."]}}